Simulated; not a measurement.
{"formula": "YPu3O8", "space_group": "R-3m", "property": "orbital make-up of the electronic states", "method": {"name": "r²SCAN+U (U = 1 eV on Pu), with Löwdin's projections of the states", "program": "dft", "known_error": "We haven't tested it with a U on an f shell, and without a U another choice of orbitals often changes a share by 10 to 60% of itself, and typically moves a centre by 0.1 eV, or by 0.3 for an early metal's d and 0.7 for a metal's p."}, "notes": ["The DFT code projects the states on free atoms' orbitals, made orthogonal by Löwdin's method, and our own script averages over energy, so counts and shares are approximate.", "A shell's centre is the mean energy of the middle 80% of its filled states, over all its element's atoms, and its marks are the means around their 10% and 90% points. Its count includes its share of the bonds, so a formally empty shell has one too.", "What a shell has below the lowest energy that is counted, as in the 2s bands of N, O and F, is left out, so its count can be short.", "Energies are from the Fermi level, and states are counted down to −12 eV. A shell may have gaps between its marks, so its centre is a mean and needn't be a level. Weight in a distant band can pull a mark far out, and the centre too.", "The U lowers the filled states of the shell that it acts on and raises the empty ones, so these figures depend on its size.", "In reality the 5f states of Pu are much changed by spin–orbit coupling and by correlation, which are left out, so their figures are only a rough guide.", "Densities of states are of both spins, and are converged to about 5%, except beside narrow peaks and in dips. Those at the Fermi level are averaged over about 0.1 eV, so beside a steep edge they take in its tail.", "The rest of the states lies in shells that aren't named, such as most elements' outer s, or in no orbital, as between the atoms. Most metals' empty p shells aren't projected on, so their neighbours' counts and shares take in part of that weight.", "The d shells of Y and Pu are wide enough to take in part of the neighbours' states, so their weight in the filled states and at the Fermi level can be too high.", "The remaining notes are on the crystal's structure and ground state.", "r²SCAN+U can choose the wrong magnetic order, or give one to a crystal that really has none."], "caution": "The crystal's structure or ground state is in some doubt; see the notes after the results.", "structure": {"cell": {"a": 3.826, "c": 36.723}, "sites": [["Y", "3a", 0, 0, 0], ["Pu", "3b", 0, 0, 0.5], ["Pu", "6c", 0, 0, 0.2512], ["O", "6c", 0, 0, 0.0652], ["O", "6c", 0, 0, 0.1878], ["O", "6c", 0, 0, 0.31], ["O", "6c", 0, 0, 0.4371]], "relaxed_in": "r²SCAN+U (U = 1 eV on Pu)", "starting_structure": "a calculated one, made by putting other elements into a structure from the Materials Project or the Crystallography Open Database and relaxing it with the learned potential PET-OMat"}, "values": {"filled_shells": {"Y 4d": {"electrons_per_atom": 1.1, "centre_eV": -3.23, "lower_mark_eV": -4.4, "upper_mark_eV": -1.6}, "Pu 6d": {"electrons_per_atom": 1.3, "centre_eV": -4.17, "lower_mark_eV": -5.2, "upper_mark_eV": -2.3}, "Pu 5f": {"electrons_per_atom": 4.7, "centre_eV": -1.89, "lower_mark_eV": -3.7, "upper_mark_eV": -0.8}, "O 2p": {"electrons_per_atom": 4.7, "centre_eV": -3.03, "lower_mark_eV": -4.8, "upper_mark_eV": -1.4}}, "states_at_the_fermi_level_per_eV_per_atom": 0.28, "mean_states_per_eV_per_atom_in_ranges_from_the_fermi_level": {"−1.5 to 0 eV": 0.62, "−0.3 to 0 eV": 0.25, "0 to 0.3 eV": 0.19, "0 to 1.5 eV": 0.26}, "shares_at_the_fermi_level_percent": {"Pu 5f": 57, "O 2p": 37, "Pu 6d": 1, "Y 4d": 1, "the rest": 3}, "states_at_the_fermi_level_per_eV_per_atom_of_its_element": {"Y 4d": 0.024, "Pu 6d": 0.017, "Pu 5f": 0.65, "O 2p": 0.16}}, "ground_state": {"method": "r²SCAN+U", "program": "dft", "energy_above_hull_meV_per_atom": 29, "magnetic_order": "ferromagnetic", "kind_of_order_is_decided_in_this_method": false}, "notes_on_the_results": {"notes": ["Within 1.5 eV of the Fermi level the density of states, per eV and atom and averaged over about 0.1 eV, is highest (1.57) at −1.40 eV. Unaveraged, it is under 0.002, as in a gap or a very light band, from about +0.63 to +0.88 eV.", "The remaining notes are on the crystal's structure and ground state.", "The ground state's moments on plutonium are the spins alone, without the orbital moments that spin–orbit coupling brings. The real moments on plutonium, and their order, may be quite different, or they may vanish.", "The magnetic order is undecided, since the lowest states are too close to rank with confidence.", "An order of the f orbitals strains the crystal by up to 0.8% and shifts atoms by up to 0.02 Å, which is averaged out in the structure that is given.", "The electrons with a U may settle in several states, and this is the lowest that a search found in this cell.", "The crystal comes out as a metal with its U, which suits insulators: a U favours moments, and an order of charges or orbitals that would open a gap can be missed."]}, "run_times": {"this_property": ["r²SCAN+U single point with density of states (12 atoms, 363 k-points, 2,400-point k-mesh for the density of states, spin-polarised): 2.4 min on 16 vCPUs (AMD EPYC)."]}}